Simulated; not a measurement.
{"formula": "GaAlAs2", "space_group": "I-42d", "property": "point defect", "of": {"defect": "As vacancy"}, "method": {"name": "r²SCAN supercell at one k-point, searched from several starting structures in PBEsol, corrected for its size, and set against HSE06's band edges", "program": "VASP 6.6.1, with our DFT code for the band edges and the permittivity, and pydefect 0.10.1 for the correction", "known_error": "Seven anion vacancies' levels were 0.6 eV from measured ones on average; formation energies were 0.5 eV off for Schottky and Frenkel pairs, nearly all in halides, and a like calculation of neutral oxygen vacancies was 0.8 eV off."}, "notes": ["The remaining notes are on the crystal's structure and ground state.", "The gap in r²SCAN is typically 20 to 30% too narrow, by our tests."], "caution": "Some of these results are doubtful; see the notes after them.", "structure": {"cell": {"a": 5.672, "c": 11.349}, "sites": [["Ga", "4a", 0, 0, 0], ["Al", "4b", 0, 0, 0.5], ["As", "8d", 0.2501, 0.25, 0.125]], "relaxed_in": "r²SCAN", "starting_structure": "a calculated one from the Alexandria database"}, "values": {"host_band_gap_eV": 2.08, "stable_charges": [3, 1, -1, -3], "further_charges_may_be_stable": true, "transition_levels": [{"charges": "+3/+1", "above_valence_band_eV": 0.13, "below_conduction_band_eV": 1.95}, {"charges": "+1/-1", "above_valence_band_eV": 0.97, "below_conduction_band_eV": 1.11}, {"charges": "-1/-3", "above_valence_band_eV": 1.74, "below_conduction_band_eV": 0.34}], "formation_energy_with_fermi_level_at_valence_band_top_eV": {"+3": 1.98, "+2": 2.16, "+1": 2.24, "0": 3.27, "-1": 4.17, "-2": 5.99, "-3": 7.65}, "formation_energy_with_fermi_level_in_mid_gap_eV": 3.14, "growth_for_these_energies": {"favours_the_defect": "most", "chemical_potentials_from_elements_at_0_K_eV": {"As": -0.91}, "in_equilibrium_with": ["elemental Ga", "solid GaAs from the Materials Project"]}, "opposite_growth": {"chemical_potentials_from_elements_at_0_K_eV": {"As": 0.0}, "in_equilibrium_with": ["elemental As"], "adds_to_formation_energy_eV": 0.91}, "capture_of_a_carrier": {"charge_before": 1, "captures": "electron", "zero_phonon_line_eV": 1.04, "relaxation_energy_eV": 0.45, "mean_phonon_energy_meV": 16, "huang_rhys_factor": 27.7, "classical_barrier_to_nonradiative_capture_eV": 0.2, "emission_peak_if_radiative_eV": 0.59, "emission_width_at_300_K_eV": 0.36}}, "ground_state": {"method": "r²SCAN", "program": "our DFT code", "energy_above_hull_meV_per_atom": 4, "magnetic_order": "none"}, "notes_on_the_results": {"notes": ["Charges from +3 to −3 were calculated, in a supercell of 48 atoms whose images lie 10.6 Å apart. There, at one mean-value k-point, away from Γ, VASP relaxed 20 defect structures with PBEsol, and then, with r²SCAN, the best at each charge that the defect held. A relaxation stops, often at its first step in the second functional, once it is predicted to gain under 4 meV more in the first or 8 meV in the second, and that gain is counted. One that runs out of steps may have up to 50 meV left. The size correction (after Kumagai and Oba) uses a static permittivity of 11.7.", "Aligned by the mean electrostatic potential, HSE06's valence-band top lies 0.20 eV below r²SCAN's, and its conduction-band bottom 0.09 eV above r²SCAN's, whose gap is 1.79 eV with the supercell's settings. Unless it is said below, a deep level stays put while those edges move, so its depth changes by that edge's shift.", "The level (+3/+1) takes more than one electron at once, but there the charge +2 lies 0.05 eV higher, so near that a negative U isn't shown. The level (+1/−1) takes more than one electron at once, but there the charge 0 lies 0.07 eV higher, so near that a negative U isn't shown. The level (−1/−3) takes more than one electron at once, but there the charge −2 lies 0.08 eV higher, so near that a negative U isn't shown.", "At a charge of +3, its 2 nearest Ga (at first 2.46 Å away) move about 0.55 Å outwards, and its 2 nearest Al (at first 2.46 Å away) move about 0.55 Å outwards. At a charge of +1, its 2 nearest Ga (at first 2.46 Å away) move by up to 0.4 Å outwards, and its 2 nearest Al (at first 2.46 Å away) move about 0.25 Å inwards. At a charge of −1, its 2 nearest Ga (at first 2.46 Å away) move about 0.4 Å inwards, and its 2 nearest Al (at first 2.46 Å away) move about 0.3 Å inwards. At a charge of −3, one Al atom nearby moves 1.3 Å towards the site, and then has 2 Ga at 2.63 to 2.70 Å, 1 Al at 2.67 Å and 3 As at 2.85 to 2.94 Å.", "These energies put the crystal 4 meV per atom above its competing phases of other formulas, which is within the functional's error, so it is taken as level with them, which narrows the chemical potentials' range or fixes them.", "At a charge of +1 the defect can capture an electron from the conduction-band bottom, which frees 1.04 eV. The atoms then move, by 8.6 amu^½ Å in mass-weighted distance, and give 0.45 eV to phonons, so the emission peaks at 0.59 eV. Of that relaxation, 0.03 eV is the correction for the cell's size, mostly for the ions' polarisation beyond it. The motion and its forces are only those within the cell. By the forces that set off that motion, the phonons' mean energy is 16 meV, and so the Huang–Rhys factor is 28. That makes the band 0.20 eV wide at half its height in the cold, and 0.36 eV at 300 K. The two states' parabolas cross 0.20 eV up, which is the classical barrier to capture without light. Any error in HSE06's gap passes into these energies. This capture is at the level (+1/0), 1.04 eV above the valence-band top and 1.04 eV below the conduction-band bottom. That isn't among the levels above, since the state at a charge of 0 misses being stable by 0.07 eV where it comes nearest. In that state, with one unpaired electron and 43% of the atoms' spin on two Ga, its 2 nearest Ga (at first 2.46 Å away) move about 0.25 Å inwards, and its 2 nearest Al (at first 2.46 Å away) move by 0.1 to 0.3 Å inwards. Stiff modes rule the phonons' mean energy, so the Huang–Rhys factor is a lower bound. In our tests in GaN, this method's emission peaks were 0.15 to 0.9 eV too low.", "That near the valence-band top, and at so high a charge, (+3/+1) may not lie in the gap at all, given the error of the correction for the cell's size.", "The size correction reaches 1.8 eV, so the energy at a charge of −3 is less sure. The level (+3/+1) lies inside r²SCAN's own valence band, and would leave the gap if it moved with that edge to HSE06's. Only the nearest neighbours are listed, so longer bonds may be left out.", "Another form of this crystal is 1 meV per atom lower, so this one may be unstable to a distortion that this supercell can't hold."]}, "run_times": {"this_property": ["Our DFT code, r²SCAN single point (8 atoms, 75 k-points): 6 s on 4 vCPUs (AMD EPYC).", "Our DFT code, HSE06 single point with band energies (8 atoms, 75 k-points, bands at 3 k-points): 44 s on 16 vCPUs (AMD EPYC).", "Our DFT code, r²SCAN single point with band energies (8 atoms, 5×5×5 k-mesh, bands at 4 k-points): 7 s on 4 vCPUs (AMD EPYC).", "Our DFT code, r²SCAN DFPT Γ-point phonons, permittivity and Born charges with their ground state (8 atoms, 75 k-points, 7×7×7 k-mesh for the density and further k-points of its own for the field's response): 45 s on 16 vCPUs (AMD EPYC).", "pydefect, finite-size charge corrections, 24 runs: 2 to 3 s each on 4 vCPUs (AMD EPYC), summing to 56 s.", "Its runs, timed or not, include those on the perfect crystal, and any on an element, but not those behind its hull of competing phases."]}}